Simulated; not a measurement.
{"formula": "V6FeGe", "space_group": "Pm-3", "property": "altermagnetism and spin splitting", "method": {"name": "r²SCAN", "program": "dft", "known_error": "Its classing of a given order agreed with a second analysis for all 137 antiferromagnets in our tests, so it is as sure as the calculated order and structure."}, "notes": ["In the calculated order, spins are opposed in all of the Fe–Fe pairs at 4.69 Å and in none at 6.64 Å. The real crystal's pattern can be another.", "The remaining notes are on the crystal's structure and ground state.", "r²SCAN puts the magnetic metals Cr, Fe and Co too low in energy beside many of their compounds, so one that has been made can seem unstable, most of all where that element is among its competing phases.", "r²SCAN can give a metal moments that are too large, or that the real one lacks, and can choose the wrong order."], "structure": {"cell": {"a": 4.692}, "sites": [["V", "6f", 0.2427, 0, 0.5], ["Fe", "1a", 0, 0, 0], ["Ge", "1b", 0.5, 0.5, 0.5]], "relaxed_in": "r²SCAN", "starting_structure": "a calculated one from the Alexandria database"}, "values": {"is_altermagnet": false, "largest_spin_moment_within_a_sphere_μB": 1.79}, "ground_state": {"method": "r²SCAN", "program": "dft", "energy_above_hull_meV_per_atom": 23, "magnetic_order": "antiferromagnetic"}, "notes_on_the_results": {"notes": ["It isn't an altermagnet, since a translation takes one spin's atoms to the other's, which makes the two spins' bands the same at every k-point. None of the orders that were searched is one."]}}